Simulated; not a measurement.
{"formula": "GdY3O6", "space_group": "C2", "property": "spontaneous polarisation and its reversal", "method": {"name": "r²SCAN, by the Berry phase along a path from a relaxed non-polar structure, at 0 K", "program": "The DFT code, with our own scripts for that structure, the path, the branch and the barrier", "known_error": "In our tests on 22 ferroelectric phases, the polarisation at 0 K was typically 28% from the one measured at finite temperature and usually too high, by half or more in all five with barriers under 5 meV per atom. At worst it was 6.6 times the measured one in SrBi₂Ta₂O₉ and 3.5 times in Sn₂P₂S₆, or 1.9 and 2.3 times other published values, which we took up only after seeing those misses. No measurement tests the barrier or the field."}, "notes": ["The reference was relaxed with its symmetry held, and is given with its own axes, origin and order of sites.", "Of six far references that were found, DFT was given only the two that a learned potential, PET-OMat, chose after relaxing each itself. No value here is the potential's.", "Beside a near reference, a far one is taken for the top of the polar well only where a firm path with a low barrier leads to it.", "The remaining notes are on the crystal's structure and ground state.", "The gap in r²SCAN is typically 20 to 30% too narrow, by our tests.", "r²SCAN can choose the wrong magnetic order, or give one to a crystal that really has none."], "caution": "Some of these results are doubtful; see the notes after them.", "structure": {"cell": {"a": 15.073, "b": 10.658, "c": 10.653, "beta": 134.97}, "sites": [["Gd", "2a", 0, 0, 0], ["Gd", "2a", 0, 0.4985, 0], ["Gd", "4c", 0.0322, 0.7174, 0.7814], ["Y", "2b", 0, 0.4344, 0.5], ["Y", "2b", 0, 0.9358, 0.5], ["Y", "4c", 0.0329, 0.2174, 0.2837], ["Y", "4c", 0.2478, 0.2166, 0.7483], ["Y", "4c", 0.2498, 0.218, 0.2498], ["Y", "4c", 0.2496, 0.4673, 0.9665], ["Y", "4c", 0.2496, 0.9673, 0.5318], ["O", "4c", 0.1084, 0.0876, 0.5098], ["O", "4c", 0.1103, 0.3457, 0.2104], ["O", "4c", 0.1109, 0.5866, 0.707], ["O", "4c", 0.1127, 0.8467, 0.0149], ["O", "4c", 0.1189, 0.3163, 0.7594], ["O", "4c", 0.1211, 0.1202, 0.9787], ["O", "4c", 0.121, 0.8177, 0.4821], ["O", "4c", 0.1232, 0.6188, 0.264], ["O", "4c", 0.1518, 0.3579, 0.5221], ["O", "4c", 0.1528, 0.0782, 0.2837], ["O", "4c", 0.1523, 0.8598, 0.7815], ["O", "4c", 0.1534, 0.5764, 0.0231]], "relaxed_in": "r²SCAN", "starting_structure": "a guess, made by putting other elements into another crystal's structure, and relaxing or resizing it with learned potentials"}, "values": {"spontaneous_polarisation_μC_per_cm2": null, "switching_barrier_upper_bound_meV_per_atom": 174, "polar_well_depth_upper_bound_meV_per_atom": 159, "ideal_switching_field_upper_bound_MV_per_cm": null, "polarisation_by_this_route_μC_per_cm2": 0, "reference_band_gap_eV": 3.34, "reference_energy_above_the_crystal_meV_per_atom": 159, "reference_structure": {"space_group": "C2/m", "cell": {"a": 15.766, "b": 9.246, "c": 11.366, "beta": 133.8}, "sites": [["Gd", "4g", 0, 0.2038, 0], ["Gd", "4i", 0.2624, 0, 0.2916], ["Y", "4e", 0.25, 0.25, 0], ["Y", "4f", 0.25, 0.25, 0.5], ["Y", "4h", 0, 0.1993, 0.5], ["Y", "4i", 0.0002, 0, 0.2507], ["Y", "4i", 0.2595, 0, 0.7903], ["Y", "4i", 0.4996, 0, 0.249], ["O", "4i", 0.0971, 0, 0.0097], ["O", "4i", 0.0971, 0, 0.5119], ["O", "4i", 0.3289, 0, 0.1733], ["O", "4i", 0.3308, 0, 0.6796], ["O", "8j", 0.1102, 0.3418, 0.4879], ["O", "8j", 0.114, 0.345, 0.9918], ["O", "8j", 0.1259, 0.1478, 0.2659], ["O", "8j", 0.1259, 0.1486, 0.7637]]}}, "ground_state": {"method": "r²SCAN", "program": "dft", "energy_above_hull_meV_per_atom": 1, "magnetic_order": "ferrimagnetic", "kind_of_order_is_decided_in_this_method": false}, "notes_on_the_results": {"notes": ["The polarisation is given as this route's and not as the crystal's, since the route carries so little charge for its barrier that a field is unlikely to drive it.", "The polarisation by this route is under 0.3 μC/cm², which the calculation doesn't resolve, and is given as 0. The polarisation by this route is the change from the reference, a non-polar structure halfway to the reversed crystal, on the one branch that the Berry phase follows over 11 points of a path from there to the crystal, which are interpolated and not relaxed. It is the charge that this route carries, and one that moves other atoms, or turns whole molecules, can give another size or the opposite sign.", "The path has a hump, 64% of the way from the crystal to the reference. It may be far smaller or absent on a better path, and another route could be easier. Without the hump, the barrier would be the reference's own height.", "No switching field is given, since that needs a clear barrier, and a polarisation that is sizeable and grows steadily all along the path.", "The path has a gap at every point that was calculated.", "The search went on to far references, which take a large shear, or a shift of over 1.2 Å for some atom or 0.56 Å as a root mean square. Their paths' values are printed only for comparison, since a real crystal may well not switch by so long a route.", "A far one, in space group P-1, lies 0.1 meV per atom below the crystal. Its unrelaxed path's barrier is 431 meV per atom from the crystal's side and 431 from that lower structure's, and it carries 0.2 μC/cm².", "A far one, in space group C222, lies 490 meV per atom above the crystal. Its unrelaxed path's barrier is 490 meV per atom, and it carries 0.2 μC/cm².", "The remaining notes are on the crystal's structure and ground state.", "The magnetic order is undecided, since the lowest states are too close to rank with confidence. Its opposed Gd moments are equal, as in an antiferromagnet, and it counts as ferrimagnetic only because no symmetry relates their sites."]}, "run_times": {"this_property": ["r²SCAN relaxation, 7 runs (40 atoms, spin-polarised): from 19 s (18 k-points, 2 steps) to 2.5 min (3×3×3 k-mesh, 10 steps) on 16 vCPUs (AMD EPYC), summing to 7.6 min.", "r²SCAN single point, 4 runs (40 atoms, spin-polarised): from 38 s (4×4×4 k-mesh) to 93 s (96 k-points) on 16 vCPUs (AMD EPYC), summing to 4.8 min.", "r²SCAN single point with band energies, 7 runs (40 atoms, spin-polarised): from 49 s (4×4×4 k-mesh, bands at 15 k-points) to 3.1 min (4×4×4 k-mesh, bands at 82 k-points) on 16 vCPUs (AMD EPYC), summing to 12 min.", "r²SCAN single point with Berry-phase polarisation, 43 runs (40 atoms, 3×3×3 k-mesh, spin-polarised): 3.0 to 7.1 min each on 16 vCPUs (AMD EPYC), summing to 3.8 h.", "The learned potential PET-OMat, screening of polarisation-switching paths (40 atoms, 6 paths): 51 s on 4 vCPUs (Intel Xeon).", "Together these used 67 vCPU-hours."]}}